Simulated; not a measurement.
{"formula": "Sr2HfZrO6", "space_group": "Fm-3m", "property": "Seebeck coefficient against doping and temperature", "of": {"carriers": "holes"}, "method": {"name": "Boltzmann equation at a constant relaxation time, on HSE06's bands with spin–orbit coupling, as our own script fitted them to its levels and r²SCAN's", "program": "The DFT code and BoltzTraP2 26.3.1", "known_error": "In our only tests with gaps over 1 eV in r²SCAN, on three oxides and TiCoSb, whose gaps reach 2.2 eV, it fell short of all 14 measured coefficients, typically by a third."}, "notes": ["BoltzTraP2 interpolated the bands from 77 k-points that symmetry leaves distinct, and misses further points near the edges by about 1 meV.", "Each mass is that of one parabolic band with as many holes and the same conductivity or Seebeck coefficient.", "While one sign of carrier conducts, the coefficient depends on how the relaxation time changes with energy, and not on its length. The second set of values has scattering in proportion to the density of states, which in doped crystals missed measurements by more, nearly always falling short, and sometimes had the wrong sign.", "Doping only moves the Fermi level in the static crystal's bands, which is crude at 10²¹ per cm³. Phonon drag and polarons are left out, and whether the crystal can be so doped or so heated isn't calculated.", "The remaining notes are on the crystal's structure and ground state.", "The gap in r²SCAN is typically 20 to 30% too narrow, by our tests."], "caution": "Some of these results are doubtful; see the notes after them.", "values": {"net_doping_per_cm3": [1e+18, 1e+19, 1e+20, 1e+21], "seebeck_coefficient_microvolt_per_K": {"300 K": [724, 526, 330, 150], "600 K": [805, 607, 409, 215], "900 K": [845, 647, 448, 252]}, "seebeck_coefficient_with_scattering_by_density_of_states_microvolt_per_K": {"300 K": [656, 459, 268, 120], "600 K": [772, 574, 377, 194], "900 K": [821, 623, 425, 232]}, "conductivity_over_relaxation_time_1e18_per_ohm_m_s": {"300 K": [0.015, 0.15, 1.5, 15], "600 K": [0.015, 0.15, 1.5, 15], "900 K": [0.014, 0.14, 1.4, 14]}, "fermi_level_below_the_valence_band_top_eV": {"300 K": [-0.15, -0.09, -0.02, 0.06], "600 K": [-0.35, -0.23, -0.11, 0.02], "900 K": [-0.57, -0.4, -0.22, -0.02]}, "conductivity_mass_in_electron_masses": {"300 K": [1.9, 1.9, 1.9, 1.9], "600 K": [1.9, 1.9, 1.9, 1.9], "900 K": [2.0, 2.0, 2.0, 2.0]}, "seebeck_mass_in_electron_masses": {"300 K": [6.0, 6.0, 6.0, 6.1], "600 K": [5.6, 5.6, 5.6, 5.5], "900 K": [5.1, 5.1, 5.1, 4.9]}, "highest_power_factor_over_relaxation_time_1e10_W_per_m_K2_s": {"300 K": 33, "600 K": 67, "900 K": 90}, "doping_at_that_power_factor_per_cm3": {"300 K": 1e+21, "600 K": 1e+21, "900 K": 1e+21}, "seebeck_coefficient_at_that_power_factor_microvolt_per_K": {"300 K": 150, "600 K": 215, "900 K": 252}, "gap_of_these_bands_eV": 5.04}, "structure": {"cell": {"a": 8.265}, "sites": [["Sr", "8c", 0.25, 0.25, 0.25], ["Hf", "4a", 0, 0, 0], ["Zr", "4b", 0.5, 0.5, 0.5], ["O", "24e", 0.2491, 0, 0]], "relaxed_in": "r²SCAN", "starting_structure": "a calculated one from the Materials Project"}, "ground_state": {"method": "r²SCAN", "program": "dft", "energy_above_hull_meV_per_atom": 45, "magnetic_order": "none"}, "notes_on_the_results": {"notes": ["The bands are r²SCAN's, corrected by a fit to HSE06's own levels at 46 k-points. Near the edges the fit misses a point that is left out of it by about 2 meV, on average.", "The bands have a gap of 5.04 eV, against a gap of 4.06 eV in r²SCAN with spin–orbit coupling.", "Within 0.3 eV of their top, the valence bands have maxima at Γ (one valley, shared by 2 bands), at Γ (one valley, 0.02 eV lower) and at Γ (one valley, shared by 2 bands, 0.27 eV lower).", "The highest power factor is sought among the dopings of 10¹⁷ to 10²¹ per cm³ that give the coefficient the carriers' own sign, and leave the Fermi level within 0.5 eV of the gap. At 300, 600 and 900 K it is still rising at one of those limits.", "The remaining notes are on the crystal's structure and ground state.", "Another structure of this formula, one from our own calculations in space group P2_1/c, lies 45 meV per atom below the crystal."]}, "run_times": {"this_property": ["r²SCAN+SOC single point with band energies, 3 runs (10 atoms, 4×4×4 k-mesh): from 12 s (bands at 4 k-points) to 28 s (bands at 20 k-points) on 4 vCPUs (Intel Xeon), summing to 57 s.", "r²SCAN+SOC single point with band energies (10 atoms, 4×4×4 k-mesh, bands at 63 k-points): 15 s on 16 vCPUs (Intel Xeon).", "Gaussian-process model of a hybrid's correction to the bands, 3 runs: 1 to 2 s each on 4 vCPUs (AMD EPYC), summing to 4 s.", "HSE06+SOC single point with band energies, 2 runs (10 atoms, 3×3×3 k-mesh, light settings): 74 s (bands at 19 k-points) and 97 s (bands at 23 k-points) on 16 vCPUs (Intel Xeon).", "BoltzTraP2, band interpolation and Boltzmann transport (10 atoms, 12 bands, 77 irreducible k-points): 6 s on 4 vCPUs (AMD EPYC).", "BoltzTraP2, band interpolation and search for valleys (10 atoms, 12 bands, 77 irreducible k-points): 3 s on 4 vCPUs (AMD EPYC).", "Together these used 54 vCPU-minutes."]}}